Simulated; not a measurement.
{"formula": "AgGaTe2", "space_group": "I-42d", "property": "doping limits", "method": {"name": "r²SCAN+rVV10 supercells of the charged native defects, at one k-point, corrected for their size, and set against HSE06's band edges, with the energies of some that come near setting a limit from a larger supercell of 96 atoms", "program": "VASP 6.6.1, with our DFT code for the band edges and the permittivity, and pydefect 0.10.1 for the correction", "known_error": "Where two crystals' limits differed by 0.75 eV or more, the one with the lower value had reached the higher measured carrier density in 26 of 26 p-type pairs, mostly against three oxides, and 36 of 47 n-type ones, and in wide gaps the limits can be too hopeful by 0.7 eV or more."}, "notes": ["The limits are from vacancies of Ag, Ga and Te; interstitial Ag, Ga and Te; the antisites Te on Ag, Te on Ga, Ag on Te, Ga on Te, Ga on Ag and Ag on Ga. Net charges are in brackets, with any spin. With its electrons paired, each is taken at its usual charges, or, if it has none, at growing charges of both signs, up to one that is too great for it, and beyond 4 only as far as its ions' full charges lead. Unpaired electrons are tried where one of those states has a level for them. A listed state needn't be the defect's stable one anywhere in the gap, and at a high charge may include carriers that the host traps beside it. The supercell has 48 atoms, and its images lie 11.7 Å apart. There, at one mean-value k-point, away from Γ, VASP relaxed 64 defect structures with PBEsol, and then, with r²SCAN+rVV10, each defect's best at each charge that it held. A relaxation stops, often at its first step in the second functional, once it is predicted to gain under 4 meV more in the first or 8 meV in the second, and that gain is counted. One that runs out of steps may have up to 50 meV left. The size correction (after Kumagai and Oba) uses a static permittivity of 11.9 to 12.3 by axis.", "A limit is the Fermi level at which the first of these native defects costs nothing, and says nothing of whether a dopant dissolves or is shallow.", "The remaining notes are on the crystal's structure and ground state.", "r²SCAN+rVV10 puts Cu's and Ag's filled d levels too high, so such a compound's gap is typically 0.6 to 1.1 eV too narrow, and can close.", "With spin–orbit coupling a gap in r²SCAN+rVV10 is usually too narrow, so it needn't be nearer the real one than the gap without."], "caution": "The crystal's structure or ground state is in some doubt; see the notes after the results.", "values": {"host_band_gap_eV": 1.24, "p_type_limit_above_valence_band_eV": -0.29, "n_type_limit_below_conduction_band_eV": 0.53, "growth_for_these_limits": "the best for each doping"}, "structure": {"cell": {"a": 6.327, "c": 12.049}, "sites": [["Ag", "4a", 0, 0, 0], ["Ga", "4b", 0, 0, 0.5], ["Te", "8d", 0.2685, 0.25, 0.125]], "relaxed_in": "r²SCAN+rVV10", "starting_structure": "a measured one from the Crystallography Open Database"}, "ground_state": {"method": "r²SCAN+rVV10", "program": "our DFT code", "energy_above_hull_meV_per_atom": 0, "magnetic_order": "none"}, "notes_on_the_results": {"notes": ["Aligned by the mean electrostatic potential, HSE06's valence-band top lies 0.27 eV below r²SCAN+rVV10's, and its conduction-band bottom 0.22 eV above r²SCAN+rVV10's, whose gap is 0.76 eV with the supercell's settings. These values leave out spin–orbit coupling, which narrows the ground state's gap by 0.18 eV. The chemical potentials are bounded by the crystal's competing phases, calculated in our DFT code with r²SCAN+rVV10 at 0 K. Any lower form of its own formula is ignored.", "With r²SCAN+rVV10, VASP also relaxed the defects that come within 0.2 eV of setting a limit in a larger supercell, of 96 atoms whose images lie 14.7 Å apart, and corrected them likewise. That changed their energies by −0.01 eV for Ga on Ag (2+), −0.02 eV for interstitial Ag (+) and +0.01 eV for the Ag vacancy (−). The results include those changes, while the structures and the other defects' energies are the first cell's. The first cell alone gave a p-type limit of −0.30 eV and an n-type limit of 0.54 eV. In our tests, doubling the cell once more moved such defects' pinning levels by 0.03 eV on average, either way, and by 0.16 at most.", "p-type limit: −0.29 eV, counted from the valence-band top into the gap, and so inside the band. Only with the Fermi level there would Ga on Ag (2+) cost nothing. By HSE06's edges that is too near the edge to tell whether p-type doping is hindered. This is in the growth that favours p-type doping most, with chemical potentials, counted from the elements at 0 K, of −0.12 eV for Ag, −1.08 eV for Ga and 0.00 eV for Te, in equilibrium with elemental Te and solid Ag₂Te from the Materials Project.", "In that growth, with the Fermi level at the valence-band top, the formation energies, in the order in which the donors would pin it, are 0.58 eV for Ga on Ag (2+), 0.46 eV for interstitial Ag (+), 2.20 eV for Te on Ag (3+), 1.58 eV for Te on Ag (2+, spin 1/2), 2.87 eV for interstitial Ga (3+), 2.20 eV for the Te vacancy (2+), 2.20 eV for interstitial Ga (2+, spin 1/2), 1.23 eV for Te on Ga (+), 1.26 eV for Ga on Ag (+, spin 1/2), 4.00 eV for Ga on Te (3+), 1.34 eV for Te on Ag (+), 3.32 eV for Ga on Te (2+, spin 1/2), 1.75 eV for interstitial Ga (+), 2.11 eV for Ag on Te (+), 2.79 eV for the Te vacancy (+, spin 1/2) and 2.84 eV for Ga on Te (+). Where a defect costs more at a greater charge, by these energies it never takes that charge with the Fermi level in the gap. Ga on Ag (2+) has 4 Te at 2.68 Å, where Ag had 4 Te at 2.77 Å.", "n-type limit: 0.53 eV, counted from the conduction-band bottom into the gap. With the Fermi level there, the Ag vacancy (−) costs nothing. This is in the growth that favours n-type doping most, with chemical potentials, counted from the elements at 0 K, of 0.00 eV for Ag, −0.72 eV for Ga and −0.24 eV for Te, in equilibrium with elemental Ag and solid Ag₂Te from the Materials Project.", "In that growth, with the Fermi level at the conduction-band bottom, the formation energies, in the order in which the acceptors would pin it, are −0.53 eV for the Ag vacancy (−), −0.37 eV for Ag on Ga (2−), −0.17 eV for the Ga vacancy (3−), 0.14 eV for the Ga vacancy (2−, spin 1/2), 0.41 eV for Ag on Ga (−, spin 1/2), 2.16 eV for Ag on Te (3−), 1.69 eV for the Te vacancy (2−), 3.12 eV for Ga on Te (3−), 2.15 eV for Ga on Te (2−, spin 1/2), 2.91 eV for interstitial Te (2−), 1.70 eV for Ag on Te (−), 1.93 eV for the Te vacancy (−, spin 1/2), 2.03 eV for Ga on Te (−) and 2.62 eV for interstitial Te (−, spin 1/2). Where a defect costs more at a greater charge, by these energies it never takes that charge with the Fermi level in the gap. For a lower form of interstitial Te (2−) there is only a rough estimate from PBEsol, by which it would pin the Fermi level later. Around the Ag vacancy (−), its 4 nearest Te (at first 2.77 Å away) move about 0.2 Å inwards.", "Te on Ga (3+), Te on Ga (2+), Ag on Te (3+), Ag on Te (2+), Ga on Te (5+) and Ga on Te (4+) are left out, since each doesn't hold that charge here, and takes electrons from the valence band or from distant atoms. Ag on Te (2−) is left out, since it doesn't hold that charge here, and gives electrons to the conduction band or to distant atoms. Whether a defect holds a charge was tested only in PBEsol or r²SCAN, so a state that is left out might be held with the Fermi level between r²SCAN's band edge and HSE06's. The p-type limit lies beyond r²SCAN's own band edge, so such a state could pin the Fermi level sooner. A hole or an electron in a wide orbital that is made of a band's own states is taken to move with that band's edge from r²SCAN to HSE06. The formation energies above include that change, which is 0.54 eV for interstitial Ga (3+), 0.27 eV for interstitial Ga (2+, spin 1/2), 0.54 eV for Ga on Te (3+), 0.27 eV for Ga on Te (2+, spin 1/2), 0.27 eV for Ag on Ga (−, spin 1/2) and 0.44 eV for Ga on Te (3−).", "The remaining notes are on the crystal's structure and ground state.", "Learned potentials relaxed some other structures of this formula and put them higher, and DFT didn't calculate them, so one may still be lower."]}, "run_times": {"this_property": ["Our DFT code, r²SCAN single point, 2 runs (8 atoms): 6 s (36 k-points) and 11 s (147 k-points) on 4 vCPUs (AMD EPYC).", "Our DFT code, r²SCAN single point with band energies, 3 runs (8 atoms): from 11 s (5×5×5 k-mesh, bands at 3 k-points) to 21 s (5×5×5 k-mesh, bands at 61 k-points) on 4 vCPUs, summing to 43 s.", "Our DFT code, HSE06 single point with band energies (8 atoms, 75 k-points, bands at 1 k-point): 46 s on 16 vCPUs (Intel Xeon 6975P-C).", "Our DFT code, HSE06 single point (8 atoms, 75 k-points): 53 s on 16 vCPUs (Intel Xeon).", "Our DFT code, r²SCAN DFPT Γ-point phonons, permittivity and Born charges with their ground state (8 atoms, 147 k-points, further k-points of its own for the field's response): 2.3 min on 16 vCPUs (AMD EPYC).", "pydefect, finite-size charge corrections, 99 runs: 2 to 3 s each on 4 vCPUs (AMD EPYC), summing to 3.6 min.", "Its runs, timed or not, include those on the perfect crystal, and any on an element, but not those behind its hull of competing phases."]}}